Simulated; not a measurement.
{"formula": "YbPu(BO3)2", "space_group": "R-3", "property": "magnetic ordering temperature, exchange couplings and magnons", "method": {"name": "r²SCAN linear response, with a classical Monte Carlo", "program": "The DFT code and UppASD 6.0.2", "known_error": "Our tests had too few crystals with such spins to give its error, but a weak ferromagnet's temperature can be over ten times too high."}, "notes": ["These values belong to the calculated collinear order, which may well not be the real one, and another order would have others.", "Because of the f moments of Pu and Yb, none of the figures below is given as a value.", "The spins are turned slightly, with all the electrons free to relax, and the energy is mapped on E = −Σ J e·e over pairs of unit vectors, so a positive J favours parallel spins.", "The response is on a k-mesh of 800 points, with 112 empty bands and a smearing of 0.1 eV.", "The response leaves out the U with which the crystal was relaxed.", "The Curie–Weiss temperature is much rougher than an ordering temperature, and can have the wrong sign where couplings compete.", "The remaining notes are on the crystal's structure and ground state.", "r²SCAN binds trivalent Yb too weakly, by about 0.6 eV for each Yb atom beyond its usual error, and divalent YbCl₂ by 0.4, in our tests against measurement. It also puts Yb's filled 4f levels too high, which narrows the gap of a compound of divalent Yb or closes it.", "r²SCAN+U can choose the wrong magnetic order, or give one to a crystal that really has none."], "caution": "Some of these results are doubtful; see the notes after them.", "structure": {"cell": {"a": 4.995, "c": 17.083}, "sites": [["Yb", "3a", 0, 0, 0], ["Pu", "3b", 0, 0, 0.5], ["B", "6c", 0, 0, 0.2533], ["O", "18f", -0.0044, 0.2736, 0.2526]], "relaxed_in": "r²SCAN+U (U = 1 eV on Pu)", "starting_structure": "a calculated one from the Alexandria database"}, "values": {"curie_temperature_K": null}, "ground_state": {"method": "r²SCAN+U", "program": "dft", "energy_above_hull_meV_per_atom": 20, "magnetic_order": "ferrimagnetic", "kind_of_order_is_decided_in_this_method": false}, "notes_on_the_results": {"notes": ["An oxide or a halide without a gap is often a false metal, whose couplings can be far from the real crystal's.", "In this calculation it is a metal. Its spins are Yb 0.67 and Pu 4.68 μB, with what they induce around them. Spin–orbit coupling is left out, and the functional describes the f moments of Pu and Yb badly, so what follows may be far from the truth.", "The chief couplings in meV, each with the first atom's number of such neighbours and how their spins lie: Yb–Pu −1.21 (6 at 4.05 Å, opposed), −0.08 (6 at 6.43 Å, opposed); Yb–Yb +0.11 (6 at 5.00 Å, parallel); Pu–Pu +0.18 to +0.24 (6 at 5.00 Å, parallel).", "All of one atom's couplings add up to: Yb +8.54, Pu +8.97 meV. In such a sum each counts as positive where it favours this order. The model fades them out between 7 and 14 Å, and each sum is of the faded ones, though the chief couplings are given whole. In the model, parallel spins lie 7.8 meV per spin above this order, with the structure held.", "In the model this order is stable against every small turn, so no spiral, canting or other order lies lower.", "In a classical Monte Carlo (UppASD) it orders at 26 K, against 34 K in mean field. Pairs with the small moments of Yb carry 92% of the couplings. Such moments change their size as they turn, which the model leaves out, so the temperatures are rough. The Curie–Weiss temperature is −3.8 K. In a ferrimagnet the Curie–Weiss temperature describes only the susceptibility far above the transition, and says little about the transition itself.", "Magnons, by UppASD's linear spin-wave theory without anisotropy: their band is 26 meV wide, and the stiffness D of ħω = Dq² is 28 meV Å², the geometric mean of three principal values that run from 25 to 32. That is an exchange stiffness A of 0.36 pJ/m. The higher magnons would be broadened by the electrons' spin flips.", "The remaining notes are on the crystal's structure and ground state.", "The ground state's moments on plutonium are the spins alone, without the orbital moments that spin–orbit coupling brings. The real moments on plutonium, and their order, may be quite different, or they may vanish.", "The magnetic order is undecided, since the lowest states are too close to rank with confidence.", "An earlier run with moments ended about 67 meV per atom below the ground state that is given, in a state of the electrons that the final runs didn't find again. So the crystal's energy is probably too high by about that, and the differences between its magnetic orders are in doubt.", "The crystal comes out as a metal with its U, which suits insulators: a U favours moments, and an order of charges or orbitals that would open a gap can be missed."]}, "run_times": {"this_property": ["r²SCAN single point (10 atoms, 144 k-points, spin-polarised, light settings): 31 s on 16 vCPUs (AMD EPYC).", "r²SCAN single point with exchange couplings, with its SCF unconverged (10 atoms, 800 k-points, spin-polarised): 6.5 min on 16 vCPUs (AMD EPYC).", "r²SCAN single point with exchange couplings (10 atoms, 800 k-points, spin-polarised): 88 min on 16 vCPUs (Intel Xeon).", "UppASD, classical Heisenberg Monte Carlo temperature scan with the model's ground state and spin waves (2 spins and 200 couplings per cell, supercells of some thousands of spins): 15 s on 16 vCPUs (Intel Xeon).", "Together these used 25 vCPU-hours."]}}